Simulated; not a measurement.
{"step": "hfac* + N2H4* → Hhfac* + NH2NH*", "abbreviations": {"Hhfac": "hexafluoroacetylacetone (enol), C5H2O2F6", "hfac": "hexafluoroacetylacetonate, C5HO2F6"}, "face": "Ir(111)", "about": "Part of a network of reactions for the thermal atomic layer deposition of Ir on itself. The slab was cut from the crystal at rev-vdW-DF2's lattice (a = 3.859 Å), and is 11.1 Å thick, with its lowest 67% of atoms held. In rev-vdW-DF2's tests of this slab with Cl, CO and an adatom, a finer k-mesh than the energies' moved an energy of adsorption by up to 0.02 eV (1.0%), a wider cell (where the site was the same) by 0.05 eV (2.3%), and more held layers by 0.06 eV (2.9%), where the percentages are of those energies' mean size.", "method": "Plane-wave PAW DFT in our DFT code. rev-vdW-DF2 made the structures and vibrations, from starts that learned potentials proposed, and r²SCAN+rVV10, optB88-vdW and RPBE are single points on those structures. optB88-vdW is close kin to rev-vdW-DF2, so their agreement shows little, and RPBE has no dispersion, so it binds large fragments too weakly. A star marks what is adsorbed. Each fragment is alone in its cell on a clean face, where a film that grows is crowded and rough. Energies are electronic, with no zero-point energy unless they say so. The slab is Ir150, with its lowest 100 atoms held, in a cell of 1.61 nm² by 30 Å, with a dipole correction. Its k-mesh is 2×2 shifted for structures and 3×3 shifted for energies, which are extrapolated from a Gaussian smearing of 0.2 eV. Each energy had a search for lower electronic states. rev-vdW-DF2's also tested for a magnet, and the other methods have spin only where it found one. Wavenumbers are with the slab held still, so by the reduced mass the stretch of a bond to one of its atoms is too low, by up to about half where that atom is much the lighter. Reactants and products are each at their lowest found, and apart, from runs that aren't among those timed here. Atoms count as bonded within 1.22 times the sum of their covalent radii plus 0.1 Å, and hollows of different stacking aren't told apart.", "search": "The learned potential PET-MAD began 18 scans and 40 guesses with the bonds half made, and refined the lowest, which it also tried at 24 other places. Another learned potential climbed from 32 copies of the lowest tops. DFT tried 2 of the lowest paths, and a lower one may exist. Moves between sites and conformers are taken to be faster than the step. One calculator jumped between all these structures, which is the likely cause of any warning on its trajectory's energy.", "known_errors": ["Against 15 barriers of small molecules on Ru, Rh, Ir and NiAl, derived from measurements (three are those of functionals that match molecular beams, one of them RPBE), the mean absolute error was 0.41 eV (46% of the mean size) in rev-vdW-DF2, 0.50 (55%) in r²SCAN+rVV10, 0.35 (39%) in optB88-vdW and 0.16 (18%) in RPBE. On average rev-vdW-DF2 put the 7 from the gas 0.56 eV (77%) too low, the 5 splittings on the surface 0.29 eV (31%) too low and the 3 recombinations 0.28 eV (22%) too high. In rev-vdW-DF2, 29 differences between them of over 0.2 eV (0.87 on average) were 58% off, and 86% had the right sign. So rev-vdW-DF2 missed our pass mark (0.2 eV and 25%, with differences under 50% off and 85% right in sign). RPBE met it. Trends between faces are barely tested. No measured case had a halogen, a precursor or a large ligand, or was on Mo or a silicide.", "A random 162 steps were searched again on PET-MAD alone, about three times as hard and from another seed. In rev-vdW-DF2 its top was over 0.1 eV lower (about 14% of a typical barrier) in 24, and that much higher in 11. Only 10 of the lower ones were converged saddles that lead to the products, and those were at most 0.5 eV lower.", "As a test of the program alone, VASP made r²SCAN+rVV10 single points on the same structures for 1099 steps of smaller fragments without spin. Its barriers differed from our DFT code's by a mean 0.004 eV (0.6% of their mean size), and by at most 0.03."], "outcome": "The top is a saddle that was converged on DFT's forces, with a negative curvature along its mode. DFT relaxations from its two sides gave the structures before and after it. Those could stop at 0.05 eV/Å, so either may be a shelf and no true minimum.", "top_above_the_reactants_eV": {"rev-vdW-DF2": -0.1, "r²SCAN+rVV10": -0.06, "optB88-vdW": -0.11, "RPBE": 0.04, "range": "0.15 eV, of values near zero (0.05 eV without RPBE)"}, "reaction_energy_eV": {"rev-vdW-DF2": -0.36, "r²SCAN+rVV10": -0.37, "optB88-vdW": -0.32, "RPBE": -0.32, "range": "0.05 eV, 15% of their mean size (0.05 eV without RPBE)", "signs": "agree"}, "rates": {"about": "By transition-state theory, at kT/h over the highest in free energy of the top and the two sides, with no tunnelling, diffusion or count of equivalent paths. Where two fragments meet, a constant is per site, and is to be multiplied by both coverages. The adsorbate's atoms vibrate harmonically on a rigid slab, with imaginary modes and those under 50 cm⁻¹ raised to that, which understates the entropy of what is loosely bound.", "°C": [200, 300, 400], "forward": {"rev-vdW-DF2_zero_point_change_to_the_top_eV": -0.1, "rev-vdW-DF2_prefactor_over_the_top_at_300_°C_per_s": "6.0e+11", "log10_rate_constant_per_s": {"rev-vdW-DF2": [13.0, 13.1, 13.1], "r²SCAN+rVV10": [13.0, 13.1, 13.0], "optB88-vdW": [13.0, 13.1, 13.1], "RPBE": [12.4, 12.3, 12.2], "range": [0.6, 0.8, 0.9], "range_without_RPBE": [0.0, 0.0, 0.1]}}, "backward": {"rev-vdW-DF2_zero_point_change_to_the_top_eV": -0.1, "rev-vdW-DF2_prefactor_over_the_top_at_300_°C_per_s": "4.0e+12", "log10_rate_constant_per_s": {"rev-vdW-DF2": [10.0, 10.8, 11.4], "r²SCAN+rVV10": [9.8, 10.7, 11.1], "optB88-vdW": [10.4, 11.1, 11.7], "RPBE": [9.8, 10.4, 10.7], "range": [0.6, 0.7, 1.0], "range_without_RPBE": [0.6, 0.4, 0.6]}}}, "in_rev-vdW-DF2": {"apart": {"hfac*": "O to 1 Ir; C to 1 Ir (×3); O to 2 Ir", "N2H4*": "N to 1 Ir (×2)", "NH2NH*": "N to 2 Ir; N to 1 Ir", "Hhfac*": "O to 1 Ir; C to 1 Ir (×3)"}, "along_the_path": {"before": {"eV_against_the_top_on_the_structures_mesh": -0.58, "parting_N15–H16_Å": 1.04, "forming_O1–H16_Å": 2.05, "bonded": "O to 1 Ir (×2); C to 1 Ir (×3); N to 1 Ir (×2)"}, "top": {"eV_against_the_top_on_the_structures_mesh": 0.0, "parting_N15–H16_Å": 1.5, "forming_O1–H16_Å": 1.13, "bonded": "O to 1 Ir (×2); C to 1 Ir (×3); N to 1 Ir (×2)"}, "after": {"eV_against_the_top_on_the_structures_mesh": -0.14, "parting_N15–H16_Å": 2.49, "forming_O1–H16_Å": 1.01, "bonded": "C to 1 Ir (×3); O to 1 Ir; N to 1 Ir (×2)"}}, "at_the_top": {"bonds_to_the_slab_Å": {"O1–Ir(s)": [2.22], "C2–Ir(s)": [2.17], "C3–Ir(s)": [2.15], "C5–Ir(s)": [2.14], "O6–Ir(s)": [2.08], "N15–Ir(s)": [2.1], "N18–Ir(s)": [2.16]}, "own_bonds_Å": {"O1–C2": 1.41, "C2–C3": 1.45, "C3–C5": 1.49, "C5–O6": 1.38, "C5–C7": 1.53, "C7–F8": 1.37, "C7–F9": 1.35, "C7–F10": 1.35, "C2–C11": 1.53, "C11–F12": 1.35, "C11–F13": 1.36, "C11–F14": 1.35, "N15–N18": 1.47}, "bader_charge_e": -0.88, "bader_charges_e": {"O1": -1.03, "C2": 0.44, "C3": -0.06, "C5": 0.49, "O6": -0.99, "C7": 1.74, "F8": -0.62, "F9": -0.64, "F10": -0.64, "C11": 1.76, "F12": -0.64, "F13": -0.61, "F14": -0.64, "N15": -0.67, "N18": -0.67}, "work_function_eV": {"clean": 5.75, "with_it": 5.29}, "d_band_centre_of_the_bonded_atoms_when_clean_eV": -2.13, "largest_move_of_a_slab_atom_Å": 0.25, "wavenumbers_cm-1": "635i 57 63 65 67 73 85 133 170 197 214 228 248 262 289 306 348 359 367 403 422 472 482 497 515 522 541 563 612 648 674 683 694 743 771 778 818 880 915 969 979 1048 1068 1099 1109 1123 1151 1181 1185 1209 1221 1243 1359 1376 1502 1603 3054 3228 3334 3383", "structure_Å": "O1 0.00 0.00 2.14; C2 -1.06 0.93 2.22; C3 -1.02 2.38 2.19; H4 -1.87 2.86 2.69; C5 0.20 3.22 2.04; O6 1.33 2.44 1.92; C7 0.37 4.21 3.20; F8 0.54 3.52 4.37; F9 -0.71 5.00 3.36; F10 1.46 4.99 3.06; C11 -2.10 0.34 3.17; F12 -2.44 -0.94 2.87; F13 -1.59 0.33 4.42; F14 -3.24 1.06 3.20; N15 2.57 -0.04 2.05; H16 1.10 0.23 2.25; H17 2.94 -0.78 2.66; N18 3.51 1.10 2.11; H19 3.00 1.89 2.55; H20 4.35 0.85 2.63; Ir(s) -0.12 -0.69 0.04; Ir(s) -1.55 1.65 0.23; Ir(s) -0.11 4.08 0.10; Ir(s) 1.29 1.78 -0.05; Ir(s) 2.62 -0.68 0.06; Ir(s) 4.00 1.66 0.09"}}, "notes": ["Whatever has over nine atoms other than H is in a wider cell than the rest. Each energy is taken against its own cell's clean slab.", "In rev-vdW-DF2, r²SCAN+rVV10, optB88-vdW the top lies below the reactants or the products, so the barrier is only the rise to the higher of those."], "notes_on_the_results": {"doubts": ["The minimum just before the top, with the reactants side by side, lies 0.68 eV below them apart, so the barrier from there is that much higher."]}, "run_times": ["a search for a fragment's poses with the learned potential PET-MAD (164 atoms): 2,078 s on 16 vCPUs (Intel Xeon).", "a search for a step's saddles with the learned potential PET-MAD (170 atoms): 2,879 s on 16 vCPUs (AMD EPYC).", "rev-vdW-DF2 search for a saddle and its ends in our DFT code, with the learned potential PET-MAD choosing the steps (170 atoms): 6,068 s on 16 vCPUs (Intel Xeon).", "rev-vdW-DF2 relaxation of a slab in our DFT code (150 atoms): 177 s on 16 vCPUs (AMD EPYC).", "a run of our DFT code that needed more memory, 2 runs (150 to 170 atoms): 260 to 545 s each on 16 vCPUs (AMD EPYC, Intel Xeon).", "rev-vdW-DF2 single point on a slab in our DFT code, with a search for lower electronic states, 2 runs (150 to 170 atoms): 911 to 962 s each on 32 vCPUs (AMD EPYC).", "r²SCAN+rVV10 single point on a slab in our DFT code, with a search for lower electronic states, 2 runs (150 to 170 atoms): 475 to 736 s each on 16 vCPUs (AMD EPYC).", "optB88-vdW single point on a slab in our DFT code, with a search for lower electronic states, 2 runs (150 to 170 atoms): 189 to 273 s each on 16 vCPUs (AMD EPYC).", "RPBE single point on a slab in our DFT code, with a search for lower electronic states, 2 runs (150 to 170 atoms): 123 to 224 s each on 16 vCPUs (AMD EPYC).", "rev-vdW-DF2 single point on a slab in our DFT code, with a search for lower electronic states (150 atoms): 111 s on 16 vCPUs (AMD EPYC).", "searches for saddles and their ends with a learned potential, and not DFT (170 atoms): 19 s on one shared H100.", "rev-vdW-DF2 force constants of an adsorbate by finite differences in our DFT code, 4 runs (170 atoms): 2,167 to 5,437 s each on 16 vCPUs (AMD EPYC, Intel Xeon)."]}